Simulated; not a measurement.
{"series": "The residual resistivity of Ni3Al (L12) with defects, about 12 for each 100 of all the crystal's sites", "what_changes": "the defect", "about": "These values are gathered from the members' own records, and the series may have further members that aren't given here. A pair of members is compared in the methods that have both. The methods disagree on it if two put it in opposite orders, each by more than any stated margin, and it's otherwise too close to tell if one is within that margin. Signs are counted likewise. A percentage is null where the mean size is within the margin. Agreement between methods doesn't show that they're right.", "quantities": [{"quantity": "the residual resistivity, in µΩ·cm", "methods_and_checks": [{"for": ["Al on sites of Ni", "Ni on sites of Al", "vacancies on sites of Al", "vacancies on sites of Ni"], "about": "The Kubo–Greenwood formula on plane-wave DFT in VASP, with our own extrapolation from an added scattering rate η to none, in three random supercells of about 200 sites, with their atoms at rest after relaxations by a learned potential and then PBEsol. The cells' scatter leaves a value unsure by several per cent or more, in all the methods alike, so close members' order is unsure. We didn't calculate whether a crystal would hold so much disorder. We compared about 680 of our results with about 3 defects for each 100 sites, in PBEsol, with the dilute limit by another method and program, which they needn't match exactly. In hosts with ample carriers, about 530 defects with no spin gave a median of 0.99 times that limit, with four fifths between 0.78 and 1.22 times, and all between 0.3 and 2.5. Another 70 weak scatterers, whose limit is under 5 µΩ·cm, gave 0.8 to 2.3 times, and 34 that were run with spin 0.2 to 1.9. In semimetals and other hosts with few carriers, 46 gave 0.1 to 3.3 times. That leaves out the cases that we call unresolved and ten whose guests lay in another place, and no larger amount was compared. The functionals share these errors, so their spread is no bound on them. This method narrowly passed its lab check on crystals. r²SCAN (or PBEsol, for three with moments) was off by a factor of 1.32 on average, where our limit for passing is 1.35, against the measured residual resistivities of 21 crystals with 2 to 26% of vacancies or solutes. It gave 0.6 to 1.3 times the measured value, but 3.5 times for one nitride whose perfect crystal is unstable. It put in the right order all ten pairs that differ only in amount, and whose measured values differ by over 20%. None had interstitials or exchanged atoms, and none was of NiAl, TiN, Ru, Mo, Rh or Ir."}, {"for": ["O between the sites"], "about": "The Kubo–Greenwood formula on plane-wave DFT in VASP, with our own extrapolation from an added scattering rate η to none, in three random supercells of about 200 sites, with their atoms at rest after relaxations by a learned potential and then PBEsol. That potential alone chose the place between the sites. The cells' scatter leaves a value unsure by several per cent or more, in all the methods alike, so close members' order is unsure. We didn't calculate whether a crystal would hold so much disorder. We compared about 680 of our results with about 3 defects for each 100 sites, in PBEsol, with the dilute limit by another method and program, which they needn't match exactly. In hosts with ample carriers, about 530 defects with no spin gave a median of 0.99 times that limit, with four fifths between 0.78 and 1.22 times, and all between 0.3 and 2.5. Another 70 weak scatterers, whose limit is under 5 µΩ·cm, gave 0.8 to 2.3 times, and 34 that were run with spin 0.2 to 1.9. In semimetals and other hosts with few carriers, 46 gave 0.1 to 3.3 times. That leaves out the cases that we call unresolved and ten whose guests lay in another place, and no larger amount was compared. The functionals share these errors, so their spread is no bound on them. This method narrowly passed its lab check on crystals. r²SCAN (or PBEsol, for three with moments) was off by a factor of 1.32 on average, where our limit for passing is 1.35, against the measured residual resistivities of 21 crystals with 2 to 26% of vacancies or solutes. It gave 0.6 to 1.3 times the measured value, but 3.5 times for one nitride whose perfect crystal is unstable. It put in the right order all ten pairs that differ only in amount, and whose measured values differ by over 20%. None had interstitials or exchanged atoms, and none was of NiAl, TiN, Ru, Mo, Rh or Ir."}], "members": [{"member": "Al on sites of Ni", "PBEsol": 143.0, "r²SCAN": 149.0, "LDA": 138.0}, {"member": "Ni on sites of Al", "PBEsol": 27.6, "r²SCAN": 24.2, "LDA": 27.8}, {"member": "O between the sites", "note": "Its moments began parallel, and its electrons' spins never flip. Unaligned moments or spin–orbit coupling could raise the value. r²SCAN tends to overestimate metals' moments. Any ferromagnetism of this crystal is weak, depends on the functional, and may not be the real crystal's.", "PBEsol": 145.0, "r²SCAN": 150.0, "LDA": 138.0}, {"member": "vacancies on sites of Al", "note": "In LDA the cells differ so much that the value is over 15% unsure. Its moments began parallel, and its electrons' spins never flip. Unaligned moments or spin–orbit coupling could raise the value. r²SCAN tends to overestimate metals' moments. Any ferromagnetism of this crystal is weak, depends on the functional, and may not be the real crystal's. In the relaxation up to 79% of a cell's atoms on sites moved by over 0.6 Å, so the lattice has partly rebuilt itself, and the name says only how it began. A cell changed its shape by 18%, which a film's surroundings might not allow.", "PBEsol": 47.2, "r²SCAN": 46.0, "LDA": 49.5}, {"member": "vacancies on sites of Ni", "note": "In r²SCAN the cells differ so much that the value is over 15% unsure. Its moments began parallel, and its electrons' spins never flip. Unaligned moments or spin–orbit coupling could raise the value. r²SCAN tends to overestimate metals' moments. Any ferromagnetism of this crystal is weak, depends on the functional, and may not be the real crystal's. A cell changed its shape by 4%, which a film's surroundings might not allow.", "PBEsol": 68.5, "r²SCAN": 66.3, "LDA": 67.2}], "agreement": {"margin": 2.0, "all methods": {"on_each_member's_sign": {"agree": 5, "disagree": 0}, "on_each_pair's_order": {"agree": 9, "disagree": 0, "too_close_to_tell": 1}}, "r²SCAN against PBEsol": {"on_each_member's_sign": {"agree": 5, "disagree": 0}, "on_each_pair's_order": {"agree": 9, "disagree": 0, "too_close_to_tell": 1}, "mean_difference": 0.84, "mean_absolute_difference_as_percent_of_the_mean_size": 4.1, "mean_absolute_difference_in_changes_between_members_as_percent_of_their_mean_size": 7.9}, "LDA against PBEsol": {"on_each_member's_sign": {"agree": 5, "disagree": 0}, "on_each_pair's_order": {"agree": 9, "disagree": 0, "too_close_to_tell": 1}, "mean_difference": -2.16, "mean_absolute_difference_as_percent_of_the_mean_size": 3.7, "mean_absolute_difference_in_changes_between_members_as_percent_of_their_mean_size": 7.2}}}]}